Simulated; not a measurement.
{"property": "segregation of a dopant, solute or vacancy to a planar fault", "host": "Ir", "host_structure": "fcc", "fault": "coherent twin boundary on (1 1 1)", "guest": "Ta on a site of Ir", "series": ["Guests on sites of Ir at the coherent twin boundary on (1 1 1) in fcc Ir"], "definition": "A segregation energy is that of the cell with the guest at a site, less that with it at the reference, 8.9 Å from the fault's middle. A negative one means that the fault binds the guest.", "method": "r²SCAN, with plane waves and PAW, in a fixed periodic cell of 192 sites, in which the faults lie 18 Å apart and the guest 9.4 Å from its images. The learned potential PET-MAD, which knows no charge, relaxed 15 starts, with the guest or its neighbours pushed off each site. r²SCAN relaxed every atom, from each ideal site, keeping each start's symmetry. The plane waves faded out smoothly about a cutoff of 570 eV, with Gaussian smearing of 0.2 eV, and energies are taken to zero width. It was relaxed on 4×4×1 k-points, and its energy is on 7×7×2. The DFT code's search for lower electronic states ran on each final structure, on the coarser mesh, and included magnetic ones. PBEsol and RPBE repeated the main sites as single points on r²SCAN's structures, at 330 and 330 eV. The structures were scaled by 0.996 for PBEsol and 1.011 for RPBE, which brings the pure host to that functional's own volume. There is no spin–orbit coupling, and no vibration or temperature. Neighbours are listed out to 3.32 Å, or to 1.22 times the nearest one's distance if that is more.", "known_errors": "No segregation energy has been checked directly. The changes that they imply in an intrinsic fault's energy missed their check against four measured alloys of Cu and Ag, with 5 to 10% of solute: all fell, as measured, but the median error was 75% (8 mJ/m²), and the three of Cu fell too far. Wider or longer cells, or denser k-meshes, moved the energies of ten substitutional solutes in nonmagnetic elemental metals by 0.005 eV (5%) on average, and at most by 0.02. Larger cells weren't tried in compounds. A search with three times the starts and no symmetry changed one of 13 cases drawn at random, none of them an interstitial, by over 0.01 eV. That was Ni in TiN, by 0.06, which can leave its site in several directions. A metal's expansion is an estimate, corrected by the finer mesh's stress and a guessed stiffness, and can differ by 0.05 Å from its relaxed structure's.", "doubts": ["Some of these results are doubtful; see the notes after them."], "segregation_energy_on_the_site_nearest_the_fault's_middle_eV": {"r2SCAN": -0.101, "PBEsol": -0.107, "RPBE": -0.095}, "agreement": "The methods agree on the sign. They span 0.012, or 12% of their mean size.", "lowest_site_near_the_fault": {"height_ang": -2.23, "segregation_energy_eV": {"r2SCAN": -0.173, "PBEsol": -0.155, "RPBE": -0.146}}, "sites": [{"height_ang": 0.0, "segregation_energy_eV": {"r2SCAN": -0.101, "PBEsol": -0.107, "RPBE": -0.095}, "r2SCAN": {"without_the_guest": {"stacking": "hexagonal", "neighbours_ang": "6 Ir at 2.719, 6 Ir at 2.727", "bader_charge_e": -0.02}, "neighbours_ang": "6 Ir at 2.712, 6 Ir at 2.727", "move_off_the_site_ang": 0.0, "bader_charge_e": 1.75, "segregation_on_the_coarser_mesh_eV": -0.119}}, {"height_ang": -2.23, "segregation_energy_eV": {"r2SCAN": -0.173, "PBEsol": -0.155, "RPBE": -0.146}, "r2SCAN": {"without_the_guest": {"stacking": "cubic", "neighbours_ang": "3 Ir at 2.710, 6 Ir at 2.719, 3 Ir at 2.727", "bader_charge_e": 0.01}, "neighbours_ang": "6 Ir at 2.709, 3 Ir at 2.715, 3 Ir at 2.743", "move_off_the_site_ang": 0.04, "bader_charge_e": 1.77, "segregation_on_the_coarser_mesh_eV": -0.152}}, {"height_ang": -4.44, "segregation_energy_eV": {"r2SCAN": 0.029}, "r2SCAN": {"without_the_guest": {"stacking": "cubic", "neighbours_ang": "3 Ir at 2.710, 9 Ir at 2.720", "bader_charge_e": 0.0}, "neighbours_ang": "9 Ir at 2.712, 3 Ir at 2.720", "move_off_the_site_ang": 0.01, "bader_charge_e": 1.76, "segregation_on_the_coarser_mesh_eV": 0.026}}, {"height_ang": -6.66, "segregation_energy_eV": {"r2SCAN": 0.04}, "r2SCAN": {"without_the_guest": {"stacking": "cubic", "neighbours_ang": "12 Ir at 2.720", "bader_charge_e": 0.0}, "neighbours_ang": "6 Ir at 2.712, 3 Ir at 2.719, 3 Ir at 2.727", "move_off_the_site_ang": 0.0, "bader_charge_e": 1.76, "segregation_on_the_coarser_mesh_eV": 0.053}}, {"height_ang": -8.88, "role": "the reference", "stands_at_eV": 0.0, "r2SCAN": {"without_the_guest": {"stacking": "cubic", "neighbours_ang": "12 Ir at 2.719", "bader_charge_e": 0.0}, "neighbours_ang": "6 Ir at 2.712, 6 Ir at 2.722", "move_off_the_site_ang": 0.0, "bader_charge_e": 1.76}}], "change_in_the_fault's_energy_for_each_percent_of_those_sites_mJ_per_m2": {"about": "It's an estimate for dilute guests spread at random, with no segregation. One part sums the energies on the 5 atomic planes of Ir nearest the fault, and is uncertain by about 5.0, from the reference alone. The other is from the fault's own stress, as each per cent changes the lattice by +0.066%, taken as alike along all axes.", "r2SCAN": -10.4, "its_parts": {"from_the_sites": -9.7, "from_the_lattice": -0.6}}, "relaxation_volume_at_the_reference_from_the_cell's_pressure_r2SCAN_ang3": 2.8, "clean_fault_r2SCAN": {"energy_mJ_per_m2": 203, "expansion_along_the_normal_ang": 0.0, "volume_for_each_site_ang3": 14.22}, "perfect_crystal_r2SCAN": {"space_group": "Fm-3m (225)", "unstrained_cell_to_which_the_indices_refer": {"a_ang": 3.845, "b_ang": 3.845, "c_ang": 3.845, "alpha": 90.0, "beta": 90.0, "gamma": 90.0}, "bulk_modulus_at_fixed_shape_and_sites_GPa": 377}, "structures_r2SCAN": {"about": "The atoms are those nearest the guest, in Å from it, with z along the fault's normal.", "cell_ang": [[8.157, -4.709, 0.0], [0.0, 9.419, 0.0], [0.0, 0.0, 35.528]], "at_a_height_of_0.0_ang": ["Ta 0.000 0.000 0.000", "Ir -1.355 0.783 -2.215", "Ir -1.355 0.783 2.215", "Ir 0.000 -1.565 -2.215", "Ir 0.000 -1.565 2.215", "Ir 1.355 0.783 -2.215", "Ir 1.355 0.783 2.215", "Ir 1.362 2.362 0.000", "Ir 2.727 -0.002 0.000", "Ir -1.365 -2.361 0.000", "Ir 1.365 -2.361 0.000", "Ir -2.727 -0.002 0.000", "Ir -1.362 2.362 0.000", "Ir -2.719 -1.570 -2.230", "Ir -2.719 -1.570 2.230", "Ir 2.719 -1.570 -2.230", "Ir 2.719 -1.570 2.230", "Ir 0.000 3.139 -2.230", "Ir 0.000 3.139 2.230", "Ir -1.357 -0.784 -4.435", "Ir -1.357 -0.784 4.435", "Ir 0.000 1.567 -4.435", "Ir 0.000 1.567 4.435", "Ir 1.357 -0.784 -4.435", "Ir 1.357 -0.784 4.435", "Ir 4.078 2.355 0.000", "Ir 0.000 -4.709 0.000", "Ir -4.078 2.355 0.000", "Ir 4.076 0.787 -2.233", "Ir 4.076 0.787 2.233"], "at_the_reference": ["Ta 0.000 0.000 0.000", "Ir 1.356 2.349 0.000", "Ir 2.712 0.000 0.000", "Ir -1.356 -2.349 0.000", "Ir 1.356 -2.349 0.000", "Ir -2.712 0.000 0.000", "Ir -1.356 2.349 0.000", "Ir 1.360 0.785 -2.223", "Ir -1.360 -0.785 2.223", "Ir 1.360 -0.785 2.223", "Ir 0.000 -1.570 -2.223", "Ir 0.000 1.570 2.223", "Ir -1.360 0.785 -2.223", "Ir 2.720 1.570 2.221", "Ir -2.720 -1.570 -2.221", "Ir 0.000 -3.141 2.221", "Ir 2.720 -1.570 -2.221", "Ir -2.720 1.570 2.221", "Ir 0.000 3.141 -2.221", "Ir 4.078 2.355 0.000", "Ir 0.000 4.709 0.000", "Ir 4.078 -2.355 0.000", "Ir 2.721 -3.139 2.222", "Ir 1.357 -3.926 -2.222", "Ir -1.357 3.926 2.222", "Ir -2.721 3.139 -2.222", "Ir 1.358 0.784 4.446", "Ir -1.358 -0.784 -4.446", "Ir 0.000 -1.568 4.446", "Ir 1.358 -0.784 -4.446"]}, "notes_on_the_results": {"doubts": ["The two farthest sites differ by 0.040 eV, or 23% of the largest energy near the fault, so the reference is that uncertain."]}, "run_times": ["r²SCAN relaxation of the perfect crystal, in the DFT code (1 atoms): 14 s on 8 vCPUs (AMD EPYC).", "r²SCAN relaxation of a fault, with single points of it and of the perfect crystal, in the DFT code, in which at least one calculation stopped for want of memory (16 atoms): 831 s on 16 vCPUs (AMD EPYC).", "a search of a guest's sites and forms on the learned potential PET-MAD (192 atoms): 59 s on 16 vCPUs (AMD EPYC).", "r²SCAN runs of the wide cell without a guest, in the DFT code (192 atoms): 150 s on 16 vCPUs (AMD EPYC).", "r²SCAN runs of the wide cell without a guest, in the DFT code (192 atoms): 569 s on 32 vCPUs (AMD EPYC).", "r²SCAN relaxation and single point of a guest at one site, in the DFT code, 5 runs (192 atoms): 2,469 to 3,826 s each on 32 vCPUs (AMD EPYC, Intel Xeon).", "PBEsol search for the perfect crystal's volume, in the DFT code (1 atoms): 5 s on 8 vCPUs (AMD EPYC).", "PBEsol single points on r²SCAN's structures, in the DFT code, 3 runs (192 atoms): 1,215 to 1,411 s each on 16 vCPUs (AMD EPYC).", "RPBE search for the perfect crystal's volume, in the DFT code (1 atoms): 4 s on 8 vCPUs (AMD EPYC).", "RPBE single points on r²SCAN's structures, in the DFT code, 3 runs (192 atoms): 631 to 1,451 s each on 16 vCPUs (AMD EPYC, Intel Xeon)."]}